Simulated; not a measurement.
{"formula": "YbSn3", "space_group": "Pm-3m", "property": "surface energy and work function", "of": {"face": "(1 1 0)", "terminations": ["2 Sn, with YbSn at 1.66 Å beneath it as cut", "YbSn, with 2 Sn at 1.66 Å beneath it as cut"]}, "method": {"name": "r²SCAN on a slab", "program": "dft", "known_error": "In our r²SCAN tests, work functions were 0.2 eV too low on average and up to 0.7 (37 faces of 16 crystals), and five elements' mean surface energies within 21% of measurement; compounds' are untested."}, "notes": ["The surface stress is rough: in our test on one face of a metal, it went from 0.8 to 1.9 N/m with the mesh and the thickness.", "The cut breaks 19.3 Sn–Sn (3.31 Å) and 19.3 Yb–Sn (3.31 Å) bonds per nm², for the two new faces together.", "The slab's two sides differ, so its energy and stress are their means, and any pair of numbers is in the order of the terminations.", "The slab is bare and stoichiometric. A learned potential (PET-OMat) chose its cut and starting positions, from which r²SCAN relaxed it, with its middle held. A reconstruction may have been missed, and no other thickness was tried.", "The values leave out spin–orbit coupling.", "The remaining notes are on the crystal's structure and ground state.", "r²SCAN binds trivalent Yb too weakly, by about 0.6 eV for each Yb atom beyond its usual error, and divalent YbCl₂ by 0.4, in our tests against measurement. It also puts Yb's filled 4f levels too high, which narrows the gap of a compound of divalent Yb or closes it."], "caution": "Some of these results are doubtful; see the notes after them.", "structure": {"cell": {"a": 4.683}, "sites": [["Yb", "1a", 0, 0, 0], ["Sn", "3c", 0, 0.5, 0.5]], "relaxed_in": "r²SCAN", "starting_structure": "a measured one from the Crystallography Open Database", "slab": {"atoms": 20, "thickness_A": 16.6, "surface_cell": {"a": 4.68, "b": 6.62, "gamma": 90.0}}}, "values": {"mean_surface_energy_J_per_m2": 0.63, "work_function_eV": [4.15, 3.37], "mean_tensile_surface_stress_averaged_over_directions_N_per_m": 0.3, "outer_atoms_move_out_from_slab_middle_A": [{"Sn": -0.16}, {"Yb": -0.35, "Sn": 0.02}]}, "ground_state": {"method": "r²SCAN", "program": "dft", "energy_above_hull_meV_per_atom": 0, "magnetic_order": "none"}, "notes_on_the_results": {"notes": ["Those differ slightly, which adds to the error of any difference between the runs, and can by itself fail a check.", "Another cut of this face gives 0.64 J/m².", "The remaining notes are on the crystal's structure and ground state.", "Learned potentials relaxed some other structures of this formula and put them higher, and DFT didn't calculate them, so one may still be lower.", "Spin–orbit coupling takes the ground state's density of states at the Fermi level from 0.30 to 0.38 per eV per atom."]}, "run_times": {"this_property": ["The learned potential PET-OMat, first guess at the structure, which DFT may not use (4 atoms): 9 s on 4 vCPUs (AMD EPYC).", "The learned potential PET-OMat, screening and relaxations of candidate slabs, 3 runs (at most 112 atoms): from 24 s (1 face) to 75 s (9 faces) on 16 vCPUs (AMD EPYC), summing to 2.2 min.", "r²SCAN relaxation in a fixed cell (24 atoms, 36 k-points, cell with vacuum, 4 steps): 4.2 min on 4 vCPUs (Intel Xeon 6975P-C).", "r²SCAN relaxation in a fixed cell (40 atoms, 24 k-points, cell with vacuum, 5 steps): 9.6 min on 16 vCPUs (AMD EPYC).", "r²SCAN single point, 3 runs: from 1.9 min (4 atoms, 1,944 k-points) to 3.8 min (24 atoms, 81 k-points, cell with vacuum) on 4 vCPUs (Intel Xeon), summing to 7.8 min.", "r²SCAN single point (40 atoms, 54 k-points, cell with vacuum): 3.2 min on 16 vCPUs (AMD EPYC).", "r²SCAN relaxation in a fixed cell, 4 runs (cell with vacuum): from 18 s (12 atoms, 64 k-points, 5 steps) to 72 s (40 atoms, 24 k-points, 6 steps) on 16 vCPUs (AMD EPYC), summing to 3.3 min.", "r²SCAN single point, 4 runs: from 14 s (4 atoms, 2,016 k-points) to 44 s (8 atoms, 1,008 k-points) on 4 vCPUs (AMD EPYC), summing to 2.3 min.", "r²SCAN single point, 3 runs (cell with vacuum): from 31 s (20 atoms, 108 k-points) to 63 s (40 atoms, 54 k-points) on 16 vCPUs (AMD EPYC), summing to 2.5 min.", "Together these used 6.5 vCPU-hours.", "These runs were for 6 cuts of its faces together."]}}